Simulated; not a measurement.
{"formula": "PtSe2", "space_group": "P-3m1", "property": "electric field gradients and quadrupole couplings", "method": {"name": "r²SCAN+rVV10", "program": "dft", "known_error": "In our tests on 74 crystals, 83 quadrupole couplings of various elements lay typically 10% from the measured ones, and within 25% four times in five, though small ones can be far off."}, "notes": ["The gradients are for atoms at rest. Vzz is the tensor's principal value of largest size.", "Spin–orbit coupling is left out, which can move the gradients at and beside Pt. In our tests it moved some heavy elements' by next to nothing, and Bi's in Bi₂Se₃ by over half."], "caution": "The crystal's structure or ground state is in some doubt; see the notes after the results.", "values": {"sites": {"Pt": {"Vzz_1e21_V_per_m2": null}, "Se": {"Vzz_1e21_V_per_m2": -7.29, "asymmetry": 0.0, "Vzz_axis": "along c"}}}, "structure": {"cell": {"a": 3.729, "c": 5.27}, "sites": [["Pt", "1a", 0, 0, 0], ["Se", "2d", "1/3", "2/3", 0.2465]], "relaxed_in": "r²SCAN+rVV10", "starting_structure": "a calculated one from the Open Quantum Materials Database"}, "ground_state": {"method": "r²SCAN+rVV10", "program": "dft", "energy_above_hull_meV_per_atom": 0, "magnetic_order": "none"}, "notes_on_the_results": {"notes": ["In 10²¹ V/m², Vzz comes out as +8.47 (asymmetry 0.00) at Pt. That isn't given as a value, since it's what is left of large parts that cancel, on which our codes have disagreed.", "By Löwdin's projections, Se's p orbital along the axis of Vzz holds 1.48 electrons, and the two across it 1.41 each on average. These counts move charge from anions to cations, so they compare only between sites with like neighbours, and to about 0.03 electron. In our tests an imbalance of under 0.2 electron followed the gradient poorly.", "The remaining notes are on the crystal's structure and ground state.", "The crystal's relaxation moved far from the starting structure.", "The crystal's relaxation began in space group C2/m with 3 atoms in the primitive cell, and ended within 0.03 Å of the higher symmetry of space group P-3m1."]}, "run_times": {"this_property": ["r²SCAN+rVV10 single point with electric field gradients, 2 runs (3 atoms): 14 s (5,940 k-points) and 27 s (16,200 k-points) on 16 vCPUs (AMD EPYC).", "r²SCAN+rVV10 single point (3 atoms, 3,456 k-points): 11 s on 16 vCPUs (AMD EPYC).", "Together these used 14 vCPU-minutes."]}}